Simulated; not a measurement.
{"formula": "Ag2Cu2F5", "space_group": "Imma", "property": "electric field gradients and quadrupole couplings", "method": {"name": "r²SCAN+U (U = 3 eV on Cu)", "program": "dft", "known_error": "In our tests on 74 crystals, none a known magnet or with a U, 83 quadrupole couplings lay typically 10% from the measured ones, but small ones can be far off, and in four salts with nearly degenerate d orbitals Fe's Mössbauer splittings were mostly 1.6 to 3 times too large."}, "notes": ["The gradients are for atoms at rest. Vzz is the tensor's principal value of largest size. A coupling is the size of eQVzz/h, for the isotope's tabulated quadrupole moment Q (Stone, IAEA, INDC(NDS)-0833, 2021). A site's number counts its element's sites in the structure's order.", "The gradients are those of the magnetic state, whose order, uneven filling of the orbitals or slight distortion can give a site a gradient or an asymmetry that the structure's symmetry forbids. Where it makes a site's atoms differ, the largest is given. An NQR line leaves out the hyperfine field of that order, which would split it.", "The remaining notes are on the crystal's structure and ground state.", "In our tests on five chlorides and bromides, the gap in r²SCAN with a U was up to 1.5 eV too narrow. We have tested no fluoride, whose gap may be several eV too narrow.", "r²SCAN+U can choose the wrong magnetic order, or give one to a crystal that really has none.", "Where Cu is beyond divalent, the gap and the moments can be false: r²SCAN with a U gave both to LaCuO₃, whose films are paramagnetic metals (Wang et al., arXiv:2504.07369, 2025)."], "caution": "Some of these results are doubtful; see the notes after them.", "structure": {"cell": {"a": 5.339, "b": 16.091, "c": 5.344}, "sites": [["Ag", "8h", 0, 0.1493, 0.4664], ["Cu", "4a", 0, 0, 0], ["Cu", "4e", 0, 0.25, 0.899], ["F", "4c", 0.25, 0.25, 0.25], ["F", "8g", 0.25, 0.0282, 0.25], ["F", "8h", 0, 0.1311, 0.9046]], "relaxed_in": "r²SCAN+U (U = 3 eV on Cu)", "starting_structure": "a calculated one from the Alexandria database"}, "values": {"sites": {"Ag": {"Vzz_1e21_V_per_m2": -4.47, "asymmetry": 0.96}, "Cu1": {"Vzz_1e21_V_per_m2": -27.8, "asymmetry": 0.05, "Vzz_axis": "towards a neighbouring F", "isotope": "63Cu", "quadrupole_coupling_size_MHz": 148, "highest_NQR_line_MHz": 73.9}, "Cu2": {"Vzz_1e21_V_per_m2": 3.82, "asymmetry": 0.89, "Vzz_axis": "along a", "isotope": "63Cu", "quadrupole_coupling_size_MHz": 20.3, "highest_NQR_line_MHz": 11.4}, "F1": {"Vzz_1e21_V_per_m2": -3.37, "asymmetry": 0.54}, "F2": {"Vzz_1e21_V_per_m2": 11.6, "asymmetry": 0.27}, "F3": {"Vzz_1e21_V_per_m2": 8.48, "asymmetry": 0.27}}}, "ground_state": {"method": "r²SCAN+U", "program": "dft", "energy_above_hull_meV_per_atom": 122, "magnetic_order": "antiferromagnetic"}, "notes_on_the_results": {"notes": ["By Löwdin's projections, Cu1's d orbitals hold 9.14 electrons, and dxy + dx²−y² − (dxz + dyz)/2 − dz² is −0.79, with z along the axis of Vzz; Cu2's d orbitals hold 9.75 electrons, and dxy + dx²−y² − (dxz + dyz)/2 − dz² is −0.09, with z along the axis of Vzz. These counts move charge from anions to cations, so they compare only between sites with like neighbours, and to about 0.03 electron. A positive imbalance makes Vzz more positive, but uneven p orbitals, which aren't counted, often outweigh it.", "Where the asymmetry is near 1, Vzz's sign and axis say little.", "The remaining notes are on the crystal's structure and ground state.", "The crystal's relaxation began in space group Cm with 18 atoms in the primitive cell, and ended within 0.03 Å of the higher symmetry of space group Imma.", "The electrons with a U may settle in several states, and this is the lowest that a search found in this cell."]}, "run_times": {"this_property": ["r²SCAN+U single point with electric field gradients (18 atoms, 189 k-points, spin-polarised): 2.9 min on 16 vCPUs (Intel Xeon).", "r²SCAN+U single point (18 atoms, 189 k-points, spin-polarised): 3.7 min on 16 vCPUs (Intel Xeon).", "Together these used 1.7 vCPU-hours."]}}